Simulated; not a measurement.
{"formula": "BaLaAlO4", "space_group": "P2_1/m", "property": "spin–orbit splittings at the band edges", "method": {"name": "r²SCAN with spin–orbit coupling", "program": "dft", "known_error": "In our tests on 11 semiconductors with no atom heavier than tellurium, r²SCAN's split-off energies were typically 5% under the measured ones (in Carrier and Wei, arXiv:cond-mat/0403409), while its gaps are usually too narrow, and its spin splittings have had only one test against measurement (Sakano et al., arXiv:1205.3005)."}, "notes": ["The bands, and so the gap, were made self-consistent with spin–orbit coupling, with no atom moved.", "The crystal has an inversion, which with time reversal keeps every level twofold, so no band's spins are split.", "Coordinates of k are in the reciprocal axes of the conventional cell.", "The remaining notes are on the crystal's structure and ground state.", "The gap in r²SCAN is typically 20 to 30% too narrow, by our tests."], "values": {"r²SCAN_gap_without_the_coupling_eV": 4.52, "r²SCAN_gap_with_the_coupling_eV": 4.53, "valence_top_at": "Γ", "conduction_bottom_at": "zone-boundary point k = (0.5, 0, 0)", "valence_spin_splitting_meV": 0, "valence_spin_splitting_coefficient_α_eV_Å": 0, "conduction_spin_splitting_meV": 0, "conduction_spin_splitting_coefficient_α_eV_Å": 0}, "structure": {"cell": {"a": 5.806, "b": 5.826, "c": 7.247, "beta": 108.35}, "sites": [["Ba", "2e", 0.2023, 0.25, 0.4266], ["La", "2e", 0.291, 0.25, 0.9592], ["Al", "2e", 0.7421, 0.25, 0.8152], ["O", "2e", 0.9339, 0.25, 0.6695], ["O", "2e", 0.9304, 0.25, 0.0592], ["O", "4f", 0.4603, 0.5168, 0.2199]], "relaxed_in": "r²SCAN", "starting_structure": "a calculated one from the Alexandria database"}, "ground_state": {"method": "r²SCAN", "program": "dft", "energy_above_hull_meV_per_atom": 96, "magnetic_order": "none"}, "notes_on_the_results": {"notes": ["Without the coupling, neither edge is a threefold level that lies clear of the other bands, so no split-off energy is given.", "The remaining notes are on the crystal's structure and ground state.", "The crystal lies 96 meV per atom above another structure of this formula, one from the Materials Project in space group P2_12_12_1."]}, "run_times": {"this_property": ["r²SCAN+SOC single point with band energies (14 atoms, 40 k-points, with a search for the band edges over many further k-points): 15 s on 16 vCPUs (AMD EPYC)."]}}